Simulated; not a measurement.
{"formula": "Sc2FeCo2", "space_group": "Immm", "property": "electric field gradients and quadrupole couplings", "method": {"name": "r²SCAN", "program": "dft", "known_error": "In our tests on 74 crystals, none a known magnet or with a U, 83 quadrupole couplings lay typically 10% from the measured ones, but small ones can be far off, and in four salts with nearly degenerate d orbitals Fe's Mössbauer splittings were mostly 1.6 to 3 times too large."}, "notes": ["The gradients are for atoms at rest. Vzz is the tensor's principal value of largest size. A coupling is the size of eQVzz/h, for the isotope's tabulated quadrupole moment Q (Stone, IAEA, INDC(NDS)-0833, 2021).", "The gradients are those of the magnetic state, whose order, uneven filling of the orbitals or slight distortion can give a site a gradient or an asymmetry that the structure's symmetry forbids. Where it makes a site's atoms differ, the largest is given. An NQR line leaves out the hyperfine field of that order, which would split it.", "The remaining notes are on the crystal's structure and ground state.", "r²SCAN puts the magnetic metals Cr, Fe and Co too low in energy beside many of their compounds, so one that has been made can seem unstable, most of all where that element is among its competing phases.", "r²SCAN can give a metal moments that are too large, or that the real one lacks, and can choose the wrong order."], "caution": "Some of these results are doubtful; see the notes after them.", "values": {"sites": {"Sc": {"Vzz_1e21_V_per_m2": -2.61, "asymmetry": 0.42, "Vzz_axis": "along c", "isotope": "45Sc", "quadrupole_coupling_size_MHz": 13.9, "highest_NQR_line_MHz": 2.92}, "Fe": {"Vzz_1e21_V_per_m2": 6.9, "asymmetry": 0.56}, "Co": {"Vzz_1e21_V_per_m2": 4.49, "asymmetry": 0.1, "isotope": "59Co", "quadrupole_coupling_size_MHz": 45.6, "highest_NQR_line_MHz": 9.76}}}, "structure": {"cell": {"a": 3.876, "b": 5.043, "c": 7.916}, "sites": [["Sc", "4i", 0, 0, 0.2959], ["Fe", "2b", 0, 0.5, 0.5], ["Co", "4g", 0, 0.2726, 0]], "relaxed_in": "r²SCAN", "starting_structure": "a calculated one from the Alexandria database"}, "ground_state": {"method": "r²SCAN", "program": "dft", "energy_above_hull_meV_per_atom": 94, "magnetic_order": "antiferromagnetic"}, "notes_on_the_results": {"notes": ["At Fe and Co, a coarser mesh of k-points may change the gradient by up to a quarter, or by 0.04 × 10²¹ V/m² where it is small."]}, "run_times": {"this_property": ["r²SCAN single point with electric field gradients, 2 runs (10 atoms, spin-polarised): 33 s (1,188 k-points) and 64 s (2,520 k-points) on 16 vCPUs (AMD EPYC)."]}}